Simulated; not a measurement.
{"material": "amorphous SiO₂/largely crystalline HfO₂ with an oxide layer of 75% Dy and 25% Ta", "family": "dipole layers between amorphous silica and largely crystalline hafnia", "design": {"dopant": "Dy", "codopant": "Ta", "share": 25}, "added_cations_1e14_per_cm2": {"Dy": 5.44, "Ta": 1.81}, "method": "Learned potentials made this structure. NEP89 quenched the two films, and PET-MAD relaxed them, and then, with every mass set to 25 u, melted the middle of the stack at 5000 K, held it at 3200 K for 4.5 ps, cooled it to 1400 K in 9 ps and then to 100 K, and relaxed it. r²SCAN in our DFT code at 500 eV (PAW, Γ point, dipole correction) then relaxed it for up to 12 steps, towards 0.12 eV/Å. Atoms tagged 0 stayed where the potentials put them, and those tagged 2 moved as one body. The undoped stacks' and crystalline oxides' values were calculated beforehand in our DFT code, with the same PAW files. A threshold shift is the vacuum step of a blank, which is the same stack with a layer of HfO₂, less this stack's. The learned potential is poor for open 4f shells, so it melted Y in place of Dy, and only the DFT relaxation tells the two apart. There Dy is trivalent, with its 4f electrons held in the core, so their levels are left out of the gap.", "check_against_measurements": "This method missed its check: for six elements, differences between mean shifts were 0.32 V off, where 0.25 was allowed and predicting no change gives 0.44. That supports a large change's direction, and not its size. The other quantities are unchecked. Measured with Dy alone, in other stacks: about −0.25 V from a 1 nm cap, of which an unknown share reached the interface (Van Elshocht et al., Journal of Vacuum Science and Technology B 27, 209, 2009).", "limits": "There is no silicon channel, gate metal or fixed charge, and the layer was put at the interface by hand. The potentials have no explicit long-range electrostatics. PET-MAD's energies favour large dipoles more than r²SCAN's do, so it probably exaggerates differences between layers. The slab's free faces can set its gap. The melt's height is fixed by an assumed volume for each oxide, which the added thickness mostly repeats.", "note": "This is one small glass. Its step scatters from glass to glass by 0.6 to 1.2 V, depending on the layer, so only the mean of many is a prediction. A state's shares are as our DFT code divides it among the atoms, and another division would give other shares.", "caution": "Some of these results are doubtful; see the notes after them.", "zero_of_the_shifts": "The blank only adds HfO₂ to HfO₂, which should shift nothing, yet its vacuum step lies 0.26 ± 0.05 V from that of the stack with no layer, for an unknown cause. So the zero of these shifts is unsure by about that much, and those from the blank were mostly more negative than the measured ones.", "threshold_shift_of_all_cells_V": {"mean": -0.302, "standard_error": 0.072, "cells": 127, "mean_from_the_stack_with_no_layer": -0.039}, "r2SCAN": {"vacuum_step_hafnia_less_silica_eV": -2.401, "slab_gap_eV": 3.065, "highest_filled_state_shares": {"Si": 0.03, "O": 0.96, "Hf": 0.0, "Dy": 0.01, "Ta": 0.0}, "lowest_empty_state_shares": {"Si": 0.0, "O": 0.37, "Hf": 0.19, "Dy": 0.01, "Ta": 0.43}, "threshold_shift_V": 1.028, "largest_force_left_eV_per_angstrom": 0.042, "dopants": {"Dy": {"effective_coordination_number": 5.16, "oxygen_bond_angstrom": 2.262, "share_of_its_oxygens_on_Si": 0.6, "share_of_its_oxygens_on_Hf": 0.48}, "Ta": {"effective_coordination_number": 6.05, "oxygen_bond_angstrom": 2.019, "share_of_its_oxygens_on_Si": 0.08, "share_of_its_oxygens_on_Hf": 0.92}}, "Si_O_Si_bridges": 41, "oxygens_on_one_Si": 14, "O_O_bonds": 0}, "structure_from_the_learned_potentials": {"cell_angstrom": [10.5, 10.5, 29.0], "elements": "Si Si Si O Si O Si O O O O Si Si Si Si O O Si O Si Si O O Si O Si O O Si O O Si O Si O Si Si O Si Si Si O O O O O O O O Si O O O O Si O O O O O O O O O O O O O O O O O O Hf Hf O O O O O O O O O Hf O O O O O O O O Hf O O O Hf O Hf O O Hf O Hf Hf Hf O O O Hf O O Hf Hf O O Hf O O Hf Hf O O O Hf Hf O O Hf Hf O Hf O O O O Hf Hf O O Hf O O Dy Dy Ta O O O O O Dy Dy Dy O Ta O O Dy O O O O O O", "tags": "1011110001110111010111011010011010000100011100000101010010010000010101112111121121112221222121112212112211222222221122221121211112112121121212211111111111111111111111", "positions_angstrom": [[0.882, 6.141, 12.766], [4.583, 10.281, 5.962], [4.523, 6.2, 10.395], [2.386, 3.208, 13.922], [7.238, 0.869, 14.064], [7.222, 3.612, 9.872], [7.96, 3.932, 8.348], [3.571, 0.845, 5.204], [2.392, 4.998, 7.466], [0.675, 5.642, 14.32], [5.734, 6.862, 9.497], [8.661, 5.709, 11.469], [2.43, 1.911, 5.721], [1.374, 3.27, 12.697], [5.584, 3.214, 10.048], [2.9, 0.714, 9.661], [4.439, 0.126, 7.565], [10.378, 6.403, 15.489], [9.932, 1.533, 7.221], [8.847, 3.213, 13.023], [9.716, 10.068, 10.588], [1.313, 4.763, 12.021], [4.771, 2.489, 8.743], [2.156, 0.705, 11.099], [4.783, 4.608, 10.381], [3.667, 1.329, 8.367], [3.133, 6.499, 9.582], [2.744, 3.464, 5.293], [8.448, 7.494, 6.519], [7.363, 6.267, 12.233], [3.597, 1.387, 15.494], [3.612, 7.319, 6.25], [1.812, 7.419, 12.731], [7.721, 10.218, 5.781], [0.664, 5.128, 5.601], [2.115, 6.365, 8.298], [6.062, 6.389, 7.988], [8.219, 4.135, 14.205], [2.249, 4.91, 5.842], [8.604, 1.15, 8.074], [9.87, 1.815, 5.617], [2.101, 2.267, 11.618], [8.786, 6.237, 9.927], [8.908, 4.139, 11.683], [9.361, 3.34, 5.28], [0.924, 1.578, 5.152], [7.606, 2.42, 7.89], [9.434, 7.773, 7.797], [8.337, 8.736, 5.479], [9.883, 7.25, 9.228], [4.711, 6.505, 7.128], [5.366, 2.301, 11.334], [7.852, 10.403, 7.393], [8.668, 9.716, 11.728], [9.651, 4.77, 6.023], [9.295, 4.494, 7.596], [0.681, 6.342, 9.002], [6.132, 10.405, 5.436], [3.072, 6.178, 5.193], [9.88, 6.583, 12.212], [4.128, 8.732, 5.663], [7.008, 7.414, 7.213], [8.808, 6.131, 5.689], [6.715, 4.896, 7.977], [2.352, 7.602, 7.259], [8.262, 10.086, 14.488], [8.712, 0.802, 5.038], [10.182, 8.614, 9.998], [2.51, 1.845, 7.348], [9.078, 0.658, 9.535], [4.567, 6.809, 11.907], [10.407, 2.772, 13.199], [8.653, 1.726, 23.889], [5.799, 5.215, 18.188], [3.288, 10.461, 19.836], [9.755, 8.804, 20.323], [7.963, 1.857, 12.995], [8.623, 3.477, 21.935], [10.033, 3.372, 18.41], [9.031, 7.059, 14.85], [0.969, 8.712, 23.963], [10.389, 7.033, 18.69], [7.164, 6.898, 18.419], [2.14, 5.425, 17.132], [4.778, 5.215, 22.419], [8.657, 8.719, 23.899], [8.62, 10.466, 21.943], [7.188, 8.894, 19.847], [5.898, 3.468, 22.123], [3.408, 1.719, 23.901], [8.626, 6.977, 21.933], [2.454, 8.45, 17.83], [0.653, 6.971, 22.133], [3.477, 3.582, 19.635], [9.453, 10.449, 18.316], [9.403, 5.234, 20.175], [3.409, 8.71, 23.889], [7.367, 6.968, 23.515], [9.927, 1.666, 20.193], [10.033, 5.223, 22.42], [6.74, 9.302, 17.0], [6.486, 7.642, 14.551], [7.362, 3.472, 23.515], [3.374, 6.948, 21.941], [8.673, 7.184, 19.842], [0.45, 8.85, 17.893], [10.033, 8.718, 22.432], [3.368, 10.472, 21.944], [3.369, 3.459, 21.935], [3.407, 5.206, 23.895], [10.034, 1.72, 22.427], [0.966, 1.721, 23.957], [0.964, 5.22, 23.953], [7.365, 10.47, 23.523], [3.088, 10.336, 16.452], [4.668, 7.019, 17.636], [0.646, 3.47, 22.137], [2.118, 10.466, 23.532], [6.218, 8.716, 23.947], [0.647, 10.468, 22.149], [8.531, 3.255, 19.848], [8.399, 0.024, 16.46], [6.212, 5.219, 23.944], [9.17, 8.602, 16.802], [8.654, 5.227, 23.886], [7.496, 7.398, 16.219], [8.35, 0.006, 19.986], [4.132, 1.717, 20.236], [1.87, 4.686, 19.81], [2.117, 6.962, 23.526], [5.601, 8.63, 18.574], [1.368, 10.453, 19.255], [4.777, 1.72, 22.425], [4.488, 8.88, 20.254], [6.215, 1.725, 23.948], [7.266, 1.566, 15.592], [1.106, 0.11, 16.788], [4.785, 8.714, 22.422], [0.549, 5.146, 18.471], [5.892, 10.469, 22.138], [7.322, 1.65, 19.782], [2.117, 3.466, 23.524], [5.899, 6.964, 22.124], [4.93, 4.981, 20.079], [5.975, 5.475, 13.912], [3.609, 8.42, 13.036], [0.406, 1.507, 18.226], [3.881, 6.053, 15.136], [2.058, 2.375, 18.251], [5.826, 0.312, 13.602], [3.077, 10.418, 12.198], [4.399, 3.861, 17.79], [4.314, 1.858, 13.108], [8.326, 3.597, 16.302], [3.451, 3.655, 15.719], [0.932, 7.504, 16.121], [2.979, 7.023, 16.471], [9.857, 5.326, 16.601], [0.639, 0.189, 11.074], [8.17, 8.215, 13.102], [3.328, 8.713, 15.297], [6.731, 5.454, 16.222], [7.379, 4.001, 18.384], [9.631, 1.723, 16.674], [5.079, 3.589, 14.319], [4.358, 10.276, 18.068]]}, "structure_after_r2SCAN": {"cell_angstrom": [10.5, 10.5, 29.0], "elements": "Si Si Si O Si O Si O O O O Si Si Si Si O O Si O Si Si O O Si O Si O O Si O O Si O Si O Si Si O Si Si Si O O O O O O O O Si O O O O Si O O O O O O O O O O O O O O O O O O Hf Hf O O O O O O O O O Hf O O O O O O O O Hf O O O Hf O Hf O O Hf O Hf Hf Hf O O O Hf O O Hf Hf O O Hf O O Hf Hf O O O Hf Hf O O Hf Hf O Hf O O O O Hf Hf O O Hf O O Dy Dy Ta O O O O O Dy Dy Dy O Ta O O Dy O O O O O O", "tags": "1011110001110111010111011010011010000100011100000101010010010000010101112111121121112221222121112212112211222222221122221121211112112121121212211111111111111111111111", "positions_angstrom": [[1.029, 6.273, 12.686], [4.583, 10.281, 5.962], [4.543, 6.186, 10.394], [2.569, 3.382, 13.86], [7.427, 1.024, 14.019], [7.26, 3.634, 9.877], [7.96, 3.932, 8.348], [3.571, 0.845, 5.204], [2.392, 4.998, 7.466], [0.862, 5.778, 14.245], [5.745, 6.857, 9.502], [8.765, 5.839, 11.454], [2.43, 1.911, 5.721], [1.546, 3.42, 12.643], [5.619, 3.208, 10.026], [2.932, 0.709, 9.67], [4.439, 0.126, 7.565], [10.587, 6.529, 15.434], [9.932, 1.533, 7.221], [9.014, 3.361, 12.967], [9.81, 10.159, 10.568], [1.485, 4.904, 11.943], [4.771, 2.489, 8.743], [2.231, 0.79, 11.118], [4.817, 4.594, 10.405], [3.667, 1.329, 8.367], [3.15, 6.475, 9.586], [2.744, 3.464, 5.293], [8.448, 7.494, 6.519], [7.495, 6.404, 12.256], [3.764, 1.585, 15.467], [3.612, 7.319, 6.25], [1.915, 7.584, 12.655], [7.721, 10.218, 5.781], [0.664, 5.128, 5.601], [2.115, 6.365, 8.298], [6.062, 6.389, 7.988], [8.398, 4.285, 14.15], [2.249, 4.91, 5.842], [8.604, 1.15, 8.074], [9.87, 1.815, 5.617], [2.226, 2.367, 11.588], [8.809, 6.385, 9.934], [9.03, 4.267, 11.616], [9.361, 3.34, 5.28], [0.924, 1.578, 5.152], [7.606, 2.42, 7.89], [9.434, 7.773, 7.797], [8.337, 8.736, 5.479], [9.935, 7.344, 9.224], [4.711, 6.505, 7.128], [5.456, 2.268, 11.297], [7.852, 10.403, 7.393], [8.766, 9.811, 11.708], [9.651, 4.77, 6.023], [9.295, 4.494, 7.596], [0.697, 6.379, 9.031], [6.132, 10.405, 5.436], [3.072, 6.178, 5.193], [10.011, 6.696, 12.174], [4.128, 8.732, 5.663], [7.008, 7.414, 7.213], [8.808, 6.131, 5.689], [6.715, 4.896, 7.977], [2.352, 7.602, 7.259], [8.451, 10.245, 14.453], [8.712, 0.802, 5.038], [10.294, 8.724, 9.949], [2.51, 1.845, 7.348], [9.123, 0.715, 9.532], [4.623, 6.809, 11.912], [10.576, 2.946, 13.156], [8.834, 1.942, 23.847], [6.02, 5.406, 18.134], [3.5, 10.704, 19.782], [9.944, 9.001, 20.296], [8.148, 1.995, 12.936], [8.804, 3.693, 21.892], [10.321, 3.56, 18.432], [9.22, 7.18, 14.846], [1.15, 8.928, 23.92], [10.576, 7.229, 18.634], [7.366, 7.095, 18.383], [2.364, 5.596, 17.085], [4.959, 5.431, 22.377], [8.838, 8.935, 23.856], [8.802, 10.682, 21.9], [7.38, 9.096, 19.812], [6.079, 3.684, 22.08], [3.589, 1.935, 23.859], [8.807, 7.193, 21.891], [2.66, 8.624, 17.745], [0.834, 7.187, 22.091], [3.718, 3.779, 19.575], [9.684, 10.617, 18.28], [9.625, 5.445, 20.156], [3.59, 8.926, 23.847], [7.548, 7.184, 23.473], [10.143, 1.841, 20.17], [10.214, 5.439, 22.378], [6.967, 9.52, 16.999], [6.671, 7.835, 14.545], [7.543, 3.688, 23.473], [3.555, 7.164, 21.899], [8.876, 7.387, 19.798], [0.661, 9.025, 17.819], [10.214, 8.934, 22.39], [3.549, 10.688, 21.902], [3.55, 3.675, 21.893], [3.588, 5.422, 23.853], [10.215, 1.936, 22.385], [1.148, 1.937, 23.915], [1.145, 5.436, 23.911], [7.546, 10.686, 23.481], [3.282, 10.508, 16.383], [4.89, 7.22, 17.559], [0.827, 3.686, 22.094], [2.299, 10.682, 23.49], [6.399, 8.932, 23.904], [0.828, 10.684, 22.107], [8.772, 3.464, 19.794], [8.62, 0.222, 16.415], [6.393, 5.435, 23.902], [9.39, 8.81, 16.718], [8.835, 5.443, 23.844], [7.687, 7.591, 16.186], [8.555, 0.195, 19.935], [4.395, 1.931, 20.218], [2.125, 4.899, 19.74], [2.298, 7.178, 23.484], [5.792, 8.834, 18.528], [1.576, 10.591, 19.229], [4.958, 1.936, 22.383], [4.681, 9.119, 20.207], [6.396, 1.941, 23.906], [7.504, 1.756, 15.535], [1.308, 0.292, 16.738], [4.966, 8.93, 22.38], [0.778, 5.351, 18.429], [6.074, 10.685, 22.096], [7.572, 1.857, 19.685], [2.298, 3.682, 23.482], [6.08, 7.18, 22.082], [5.16, 5.187, 20.03], [6.103, 5.652, 13.875], [3.732, 8.523, 12.975], [0.628, 1.67, 18.215], [4.084, 6.227, 15.067], [2.32, 2.479, 18.307], [5.991, 0.486, 13.627], [3.164, 10.528, 12.23], [4.627, 4.052, 17.734], [4.442, 1.969, 13.098], [8.509, 3.782, 16.235], [3.649, 3.842, 15.654], [1.141, 7.641, 16.044], [3.186, 7.198, 16.408], [10.112, 5.444, 16.557], [0.703, 0.305, 11.111], [8.359, 8.333, 13.098], [3.51, 8.882, 15.227], [6.931, 5.634, 16.176], [7.629, 4.23, 18.344], [9.844, 1.936, 16.686], [5.265, 3.733, 14.274], [4.539, 10.463, 18.009]]}, "notes_on_the_results": {"known_limit": "Where our DFT code holds a lanthanide's 4f shell in the core, it uses pslibrary's PAW files with an added f projector. That projector was set by agreement with VASP, so a repeat in VASP isn't wholly independent. "}, "run_times": ["melt and quench of 2 cells with the learned potential PET-MAD, 64 runs (166 atoms): 2,088 to 6,981 s each on 4 vCPUs (AMD EPYC, Intel Xeon).", "r²SCAN relaxation in our DFT code, 127 runs (166 atoms): 126 to 1,321 s each on 16 vCPUs (AMD EPYC, Intel Xeon).", "HSE06 single point in our DFT code, 4 runs (166 atoms): 553 to 970 s each on 16 vCPUs (AMD EPYC, Intel Xeon)."]}